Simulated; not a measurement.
{"formula": "FeO", "space_group": "C2/m", "property": "a calculation that gave no result", "of": {"calculation": "a swap", "settings": {"elements": "electronegative"}}, "method": {"name": "a swap, for the crystal as relaxed in r²SCAN+U (U = 2.5 eV on Fe)", "program": "dft"}, "notes": ["Those differ slightly, which adds to the error of any difference between the runs, and can by itself fail a check.", "The remaining notes are on the crystal's structure and ground state.", "The crystal's structure is within 0.1 Å of space group Immm.", "A real form can lie above another if it is made at high pressure or temperature. DFT can also misrank two forms, as r²SCAN puts rutile above anatase, and hcp Co above bcc.", "In our tests on oxides, the gap in r²SCAN with a U missed measured ones by 0.5 eV on average, and was about as often too wide as too narrow.", "r²SCAN+U can choose the wrong magnetic order, or give one to a crystal that really has none.", "With a U, an order of the d orbitals can distort a crystal far more than it really does."], "caution": "The crystal's structure or ground state is in some doubt; see the notes after the results.", "structure": {"cell": {"a": 5.33, "b": 3.096, "c": 2.956, "beta": 123.14}, "sites": [["Fe", "2a", 0, 0, 0], ["O", "2d", 0, 0.5, 0.5]], "relaxed_in": "r²SCAN+U (U = 2.5 eV on Fe)", "starting_structure": "a measured one from the Crystallography Open Database"}, "ground_state": {"method": "r²SCAN+U", "program": "dft", "energy_above_hull_meV_per_atom": 31, "magnetic_order": "antiferromagnetic", "kind_of_order_is_decided_in_this_method": false}, "notes_on_the_results": {"notes": ["The calculation didn't finish.", "The remaining notes are on the crystal's structure and ground state.", "The crystal's relaxation began in space group R-3m with 2 atoms in the primitive cell, and didn't keep that symmetry.", "Another structure of this formula, one from the Materials Project in space group C2/c, lies 14 meV per atom below the crystal.", "The lowest calculated mixture of competing phases rests on the fitted energy of Fe, with which that metal's compounds are usually off by 0.1 eV for each of its atoms, and seldom by over 0.3. Alloys and other metal-rich compounds of Fe are left out in r²SCAN+U, and one of them might lower the mixture.", "The magnetic order is undecided, since a last start reached a state below the one that is given, and no other orders were tried there.", "The magnetic order is in doubt, since the runs that ranked the orders may have filled the orbitals differently.", "Relaxed from bonds that are long and short in turn from ion to ion, which the starting structure's symmetry forbids, the crystal reaches a state with opposed spins that lies 23 meV per Fe below the state that is given, with a gap of about 1.6 eV. That shifts atoms by up to 0.15 Å, and the gain includes any tilts or other moves that come with it. So it would distort, and the values are the undistorted crystal's."]}, "run_times": {"this_calculation": ["The learned potential PET-OMat, relaxations of a supercell with an antisite pair, 2 runs (80 atoms): 57 s (3 defect positions) and 62 s (2 defect positions) on 16 vCPUs.", "r²SCAN+U relaxation in a fixed cell, 2 runs (80 atoms, 8 k-points, spin-polarised): 16 min (39 steps) and 35 min (52 steps) on 16 vCPUs (AMD EPYC).", "r²SCAN+U single point, with its SCF unconverged (80 atoms, 8 k-points, spin-polarised): 12 min on 16 vCPUs (AMD EPYC).", "r²SCAN+U single point (80 atoms, 8 k-points, spin-polarised): 28 min on 32 vCPUs (AMD EPYC).", "r²SCAN+U single point (80 atoms, 8 k-points, spin-polarised): 5.1 min on 16 vCPUs (AMD EPYC).", "r²SCAN+U single point, 2 runs (4 atoms, spin-polarised): 7 s (160 k-points) and 10 s (540 k-points) on 4 vCPUs (AMD EPYC).", "r²SCAN+U relaxation in a fixed cell, with its SCF unconverged, 3 runs (80 atoms, 8 k-points, spin-polarised): 10 min each on 16 vCPUs (AMD EPYC), summing to 31 min.", "r²SCAN+U relaxation in a fixed cell, unfinished, 2 runs (80 atoms, 8 k-points, spin-polarised): 5.0 h each on 16 vCPUs (AMD EPYC).", "r²SCAN+U relaxation in a fixed cell, unfinished (80 atoms, 8 k-points, spin-polarised): 5.0 h on 32 vCPUs (AMD EPYC).", "Together these used 362 vCPU-hours."]}}